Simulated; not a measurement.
{"formula": "Ba3Ag2Ge4", "space_group": "C2/m", "property": "Bader charges", "method": {"name": "r²SCAN, with Bader's analysis of the density", "program": "our DFT code", "known_error": "In our tests on over 100 crystals, our DFT code's and VASP's mean charges of an element differed by 0.01 e in the median, and by about 0.3 e at most, in perchlorates, where our DFT code's match a calculation with all the electrons."}, "notes": ["A Bader charge is not an oxidation state: in a salt it's usually smaller, and in an alloy it also counts how the atoms share the space.", "Our own script averages the atoms' charges, and gives any maximum of the density on a bond between two like atoms of a non-metal or metalloid to those atoms.", "Electrons between the atoms, as in an electride, count as an atom's unless the density has a maximum there."], "caution": "The crystal's structure or ground state is in some doubt; see the notes after the results.", "structure": {"cell": {"a": 12.589, "b": 4.453, "c": 9.232, "beta": 96.32}, "sites": [["Ba", "2a", 0, 0, 0], ["Ba", "4i", 0.3326, 0, 0.3317], ["Ag", "4i", 0.3913, 0, 0.7196], ["Ge", "4i", 0.0517, 0, 0.3947], ["Ge", "4i", 0.2801, 0, 0.9433]], "relaxed_in": "r²SCAN", "starting_structure": "a calculated one from the Alexandria database"}, "values": {"mean_charges_e": {"Ba": 1.28, "Ag": -0.5, "Ge": -0.71}, "mean_basin_volumes_Å3": {"Ba": 28.7, "Ag": 27.0, "Ge": 29.3}}, "ground_state": {"method": "r²SCAN", "program": "our DFT code", "energy_above_hull_meV_per_atom": 35, "magnetic_order": "ferromagnetic", "kind_of_order_is_decided_in_this_method": false}, "notes_on_the_results": {"notes": ["The remaining notes are on the crystal's structure and ground state.", "The magnetic order is undecided, since a rougher run with opposed spins, which are slight within the atomic spheres, ended near or below parallel spins and wasn't followed up. DFT often gives a metal weak moments that the real one lacks, so this one's may not be real."]}, "run_times": {"this_property": ["Our DFT code, r²SCAN single point with Bader charges (9 atoms, 384 k-points, spin-polarised): 61 s on 16 vCPUs (AMD EPYC)."]}}